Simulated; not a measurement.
{"formula": "C17H17BrClNO3", "space_group": "P-1", "property": "band gap", "method": {"name": "HSE06, without phonons or spin–orbit coupling, but for the values that name the coupling", "program": "dft", "known_error": ""}, "notes": ["Coordinates of k are in the reciprocal axes of the conventional cell."], "structure": {"cell": {"a": 8.66, "b": 9.673, "c": 10.779, "alpha": 83.92, "beta": 76.06, "gamma": 65.79}, "sites": [["C", "2i", -0.0174, 0.3246, 0.4838], ["C", "2i", 0.0393, 0.7329, 1.0006], ["C", "2i", 0.0455, 0.7961, 0.4248], ["C", "2i", 0.1116, 0.5937, 0.0593], ["C", "2i", 0.1261, 0.7637, 0.8818], ["C", "2i", 0.2713, 0.4859, 1.0016], ["C", "2i", 0.2847, 0.6547, 0.8198], ["C", "2i", 0.3272, 0.7572, 0.4429], ["C", "2i", 0.3188, 0.1213, 0.1975], ["C", "2i", 0.3571, 0.5168, 0.8832], ["C", "2i", 0.3554, 0.8255, 0.65], ["C", "2i", 0.3567, 0.0491, 0.7493], ["C", "2i", 0.3972, 0.1878, 0.2562], ["C", "2i", 0.4049, 0.9686, 0.1663], ["C", "2i", 0.4315, 0.812, 0.5049], ["C", "2i", 0.4328, 0.118, 0.8083], ["C", "2i", 0.4402, 0.8966, 0.7162], ["H", "2i", 0.0732, 0.1022, 0.5698], ["H", "2i", 0.0843, 0.182, 0.9538], ["H", "2i", 0.0138, 0.2874, 0.3854], ["H", "2i", 0.092, 0.3438, 0.4996], ["H", "2i", 0.0669, 0.8734, 0.8381], ["H", "2i", 0.132, 0.5692, 0.5027], ["H", "2i", 0.0995, 0.7569, 0.3264], ["H", "2i", 0.1929, 0.1878, 0.1756], ["H", "2i", 0.2186, 0.9011, 0.6612], ["H", "2i", 0.2304, 0.1172, 0.7283], ["H", "2i", 0.3301, 0.3787, 0.0488], ["H", "2i", 0.3301, 0.3069, 0.2808], ["H", "2i", 0.3662, 0.2368, 0.8335], ["H", "2i", 0.3892, 0.3691, 0.5749], ["H", "2i", 0.4851, 0.5922, 0.6658], ["H", "2i", 0.4202, 0.9245, 0.4659], ["H", "2i", 0.4826, 0.4334, 0.8387], ["O", "2i", 0.162, 0.8501, 0.4627], ["O", "2i", 0.3929, 0.6394, 0.3837], ["O", "2i", 0.394, 0.2917, 0.5214], ["N", "2i", 0.3679, 0.6765, 0.6972], ["Br", "2i", 0.2974, 0.8777, 0.0855], ["Cl", "2i", 0.0027, 0.5536, 0.208]], "relaxed_in": "r²SCAN+rVV10", "starting_structure": "a measured one from the Crystallography Open Database"}, "values": {"band_gap_eV": 3.73, "gap_type": "indirect, but nearly direct", "valence_top_at": "zone-boundary point k = (0.5, 0.5, 0.5)", "conduction_bottom_at": "zone-boundary point k = (0, 0, 0.5)", "least_direct_gap_eV": 3.76, "least_direct_gap_at": "zone-boundary point k = (0, 0, 0.5)", "band_gap_with_spin_orbit_eV": 3.73}, "ground_state": {"method": "r²SCAN+rVV10", "program": "dft", "energy_above_hull_meV_per_atom": 232, "band_gap_eV": 2.93, "magnetic_order": "none"}, "notes_on_the_results": {"notes": ["Spin–orbit coupling doesn't change the gap in r²SCAN on this structure, and so is taken not to change HSE06's.", "The remaining notes are on the crystal's structure and ground state.", "Its volume ends 7% smaller than in the measured structure from which it began. The calculation leaves out thermal and zero-point expansion."]}, "run_times": {"this_property": ["HSE06 single point with band energies (80 atoms, 12 k-points, bands at 6 k-points): 84 s on 32 vCPUs (Intel Xeon).", "r²SCAN single point, 2 runs (80 atoms): 9 s (18 k-points) and 17 s (60 k-points) on 16 vCPUs (AMD EPYC).", "r²SCAN single point with band energies, 2 runs (80 atoms, 18 k-points): 19 s (bands at 45 k-points) and 32 s (bands at 66 k-points) on 16 vCPUs (AMD EPYC).", "r²SCAN+SOC single point with band energies (80 atoms, 18 k-points, with a search for the band edges over many further k-points): 28 s on 16 vCPUs (AMD EPYC).", "Together these used 73 vCPU-minutes.", "Of these, the runs added for a study of the band edges with spin–orbit coupling (methods run: r²SCAN, r²SCAN+SOC) used 28 vCPU-minutes.", "A calculation may also rest on runs that weren't added for it."]}}